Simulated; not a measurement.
{"formula": "Ba2Hg(BO3)2", "space_group": "C2/m", "property": "Bader charges", "method": {"name": "r²SCAN, with Bader's analysis of the density", "program": "our DFT code", "known_error": "In our tests on over 100 crystals, our DFT code's and VASP's mean charges of an element differed by 0.01 e in the median, and by about 0.3 e at most, in perchlorates, where our DFT code's match a calculation with all the electrons."}, "notes": ["Sites are numbered by element in the order of the structure's list, and are given only where an element's atoms differ by 0.05 e or more.", "A Bader charge is not an oxidation state: in a salt it's usually smaller, and in an alloy it also counts how the atoms share the space.", "Our own script averages the atoms' charges, and gives any maximum of the density on a bond between two like atoms of a non-metal or metalloid to those atoms.", "The values leave out spin–orbit coupling.", "The remaining notes are on the crystal's structure and ground state.", "The gap in r²SCAN is typically 20 to 30% too narrow, by our tests."], "structure": {"cell": {"a": 10.087, "b": 5.295, "c": 6.618, "beta": 117.27}, "sites": [["Ba", "4i", 0.2037, 0, 0.6952], ["Hg", "2a", 0, 0, 0], ["B", "4i", 0.4596, 0, 0.2443], ["O", "4i", 0.3089, 0, 0.1626], ["O", "8j", 0.0413, 0.2753, 0.2892]], "relaxed_in": "r²SCAN", "starting_structure": "a calculated one from the Open Quantum Materials Database"}, "values": {"mean_charges_e": {"Ba": 1.63, "Hg": 1.08, "B": 2.39, "O": -1.52}, "charges_of_unlike_sites_e": {"O1": -1.58, "O2": -1.49}, "mean_basin_volumes_Å3": {"Ba": 23.0, "Hg": 18.7, "B": 1.7, "O": 14.8}}, "ground_state": {"method": "r²SCAN", "program": "our DFT code", "energy_above_hull_meV_per_atom": 18, "magnetic_order": "none"}, "run_times": {"this_property": ["Our DFT code, r²SCAN single point with Bader charges (11 atoms, 245 k-points): 29 s on 4 vCPUs (Intel Xeon)."]}}